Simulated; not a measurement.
{"formula": "Sc5Co4Pt", "space_group": "P4/mmm", "property": "Bader charges", "method": {"name": "r²SCAN, with Bader's analysis of the density", "program": "our DFT code", "known_error": "In our tests on over 100 crystals, our DFT code's and VASP's mean charges of an element differed by 0.01 e in the median, and by about 0.3 e at most, in perchlorates, where our DFT code's match a calculation with all the electrons."}, "notes": ["Sites are numbered by element in the order of the structure's list, and are given only where an element's atoms differ by 0.05 e or more.", "A Bader charge is not an oxidation state: in a salt it's usually smaller, and in an alloy it also counts how the atoms share the space.", "Our own script averages the atoms' charges, and gives any maximum of the density on a bond between two like atoms of a non-metal or metalloid to those atoms.", "Electrons between the atoms, as in an electride, count as an atom's unless the density has a maximum there.", "The values leave out spin–orbit coupling.", "The remaining notes are on the crystal's structure and ground state.", "r²SCAN puts the magnetic metals Cr, Fe and Co too low in energy beside many of their compounds, so one that has been made can seem unstable, most of all where that element is among its competing phases.", "r²SCAN can give a metal moments that are too large, or that the real one lacks, and can choose the wrong order."], "values": {"mean_charges_e": {"Sc": 1.47, "Co": -1.42, "Pt": -1.67}, "charges_of_unlike_sites_e": {"Sc1": 1.43, "Sc2": 1.43, "Sc3": 1.53, "Co1": -1.45, "Co2": -1.39}, "mean_basin_volumes_Å3": {"Sc": 10.6, "Co": 20.5, "Pt": 24.5}}, "structure": {"cell": {"a": 3.178, "c": 15.821}, "sites": [["Sc", "1a", 0, 0, 0], ["Sc", "2g", 0, 0, 0.1966], ["Sc", "2g", 0, 0, 0.3929], ["Co", "2h", 0.5, 0.5, 0.0993], ["Co", "2h", 0.5, 0.5, 0.2987], ["Pt", "1d", 0.5, 0.5, 0.5]], "relaxed_in": "r²SCAN", "starting_structure": "a calculated one from the Alexandria database"}, "ground_state": {"method": "r²SCAN", "program": "our DFT code", "energy_above_hull_meV_per_atom": 19, "magnetic_order": "ferromagnetic"}, "run_times": {"this_property": ["Our DFT code, r²SCAN single point with Bader charges (10 atoms, 576 k-points, spin-polarised): 33 s on 16 vCPUs (AMD EPYC)."]}}